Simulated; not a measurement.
{"formula": "EuAu5In", "space_group": "I-4m2", "property": "relaxed structure and formation energy", "method": {"name": "r²SCAN", "program": "dft", "known_error": "On alloys and other crystals with few anions or none in our tests, it missed measured formation enthalpies by 0.05 eV per atom and volumes by 1.5% on average. Its competing phases and elements may have used any of our builds. Put on one zero, their energies agreed within 0.13 meV per atom in nine of ten, but about one magnetic run in fifty ended in another state."}, "notes": ["A learned potential took the relaxation's first steps, and DFT finished it. No distortion of lower symmetry was looked for, except any that an order of spins or orbitals brings, so the crystal may be unstable against one.", "The values with spin–orbit coupling rest on a further run, with no atom moved and the spins started along c. All the others leave it out.", "The hull is built from a list of measured and predicted phases of these elements, in the same method. Most of those were relaxed by a learned potential and then loosely by DFT, which in a few left the potential's cell as it was.", "In our tests the cohesive energies of 22 transition metals missed by 0.4 eV per atom on average, and a compound carries its elements' errors in proportion.", "The states at the Fermi level are averaged over about 0.1 eV.", "A label such as Au1 counts that element's sites, in the structure's order.", "The formation energy is relative to distorted bcc Eu (antiferromagnetic in r²SCAN), fcc Au and tetragonal In.", "r²SCAN puts Eu's filled 4f levels too high, which narrows the gap of a compound of divalent Eu or closes it, and its volume can be 5% too small.", "r²SCAN can choose the wrong magnetic order in a metal."], "caution": "Some of these results are doubtful; see the notes after them.", "values": {"formation_energy_eV_per_atom": -0.504, "energy_above_hull_meV_per_atom": 0, "cohesive_energy_eV_per_atom": 3.6, "band_gap_eV": 0.0, "states_at_fermi_level_per_eV_per_atom": 0.36, "unenhanced_sommerfeld_coefficient_mJ_per_K2_per_mol_of_atoms": 0.85, "density_g_per_cm3": 14.54, "volume_Å3_per_atom": 20.43, "magnetic_order": "ferromagnetic", "kind_of_order_is_decided_in_this_method": false, "net_moment_μB_per_formula_unit": 6.98, "formation_energy_with_spin_orbit_eV_per_atom": -0.507, "band_gap_with_spin_orbit_eV": 0.0, "states_at_fermi_level_with_spin_orbit_per_eV_per_atom": 0.6, "dimensions_of_bonding": 3, "is_polar": false, "nearest_neighbours_Å": {"Au–In": 2.73, "Au–Au": 2.81, "Eu–Au": 3.13}, "neighbours": {"Eu": "12 Au (4 at 3.13 and 8 at 3.38 Å)", "Au1": "2 In at 2.73 Å and 8 Au at 2.96 Å", "Au2": "6 Au (2 at 2.81 and 4 at 2.96 Å), 2 In at 2.96 Å and 3 Eu (1 at 3.13 and 2 at 3.38 Å)", "In": "10 Au (2 at 2.73 and 8 at 2.96 Å)"}, "shortest_distances_of_other_pairs_Å": {"Eu–In": 3.87}, "lowest_mixture_of_other_formulas": [{"formula": "EuAu3", "space_group": "Cmcm", "share_of_atoms": 0.381, "formation_energy_eV_per_atom": -0.678, "structure_is_by_analogy": true}, {"formula": "EuAu6", "space_group": "C2/c", "share_of_atoms": 0.333, "formation_energy_eV_per_atom": -0.421, "structure_is_by_analogy": true}, {"formula": "AuIn", "space_group": "Cmcm", "share_of_atoms": 0.286, "formation_energy_eV_per_atom": -0.28, "structure_is_from": "our own calculations"}], "energy_above_that_mixture_meV_per_atom": -25}, "structure": {"cell": {"a": 7.233, "c": 5.467}, "sites": [["Eu", "2a", 0, 0, 0], ["Au", "2c", 0, 0.5, 0.25], ["Au", "8g", 0.3059, 0.3059, 0], ["In", "2d", 0, 0.5, 0.75]], "relaxed_in": "r²SCAN", "before_relaxation": {"source": "a calculated one, made by putting other elements into a structure from the Materials Project or the Crystallography Open Database and relaxing it with the learned potential PET-OMat", "space_group": "I-4m2", "cell": {"a": 7.298, "c": 5.52}, "sites": [["Eu", "2a", 0, 0, 0], ["Au", "2c", 0, 0.5, 0.25], ["Au", "8g", 0.3064, 0.3064, 0], ["In", "2d", 0, 0.5, 0.75]]}}, "notes_on_the_results": {"notes": ["Another structure of this formula, one from OQMD in space group P4/nmm, lies 3 meV per atom below the crystal, which counts as a tie, and has nearly the same volume.", "The relaxed crystal is itself among the listed phases, one built by analogy with a form of SrAu₅In.", "The magnetic order is undecided, since the lowest states are too close to rank with confidence.", "Spin–orbit coupling's change in the states at the Fermi level is so large that it may come from a sharp peak in the density of states, and is then unreliable."]}, "run_times": {"relaxation_and_ground_state": ["r²SCAN single point, 5 runs (spin-polarised): from 8 s (7 atoms, 96 k-points) to 53 s (7 atoms, 768 k-points) on 4 vCPUs (Intel Xeon), summing to 3.0 min.", "r²SCAN single point, 6 runs (spin-polarised): from 23 s (14 atoms, 128 k-points, light settings) to 2.5 min (28 atoms, 192 k-points) on 16 vCPUs (Intel Xeon), summing to 7.8 min.", "r²SCAN relaxation (7 atoms, 256 k-points, spin-polarised, 5 steps): 45 s on 4 vCPUs (Intel Xeon 6975P-C).", "r²SCAN single point with band energies (7 atoms, 768 k-points, bands at 150 k-points, spin-polarised): 61 s on 4 vCPUs (AMD EPYC 9R45).", "r²SCAN single point with density of states (7 atoms, 6×6×6 k-mesh, 12×12×12 k-mesh for the density of states, spin-polarised): 59 s on 4 vCPUs (Intel Xeon 6975P-C).", "r²SCAN+SOC single point with density of states (7 atoms, 6×6×6 k-mesh, 12×12×12 k-mesh for the density of states): 2.0 min on 4 vCPUs (AMD EPYC 9R45).", "Together these used 2.6 vCPU-hours."]}}